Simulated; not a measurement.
{"formula": "Cs2K2TeO5", "space_group": "P4_2/mnm", "property": "spin–orbit splittings at the band edges", "method": {"name": "r²SCAN with spin–orbit coupling", "program": "dft", "known_error": "In our tests on 11 semiconductors with no atom heavier than tellurium, r²SCAN's split-off energies were typically 5% under the measured ones (in Carrier and Wei, arXiv:cond-mat/0403409), while its gaps are usually too narrow, and its spin splittings have had only one test against measurement (Sakano et al., arXiv:1205.3005)."}, "notes": ["The bands, and so the gap, were made self-consistent with spin–orbit coupling, with no atom moved.", "The crystal has an inversion, which with time reversal keeps every level twofold, so no band's spins are split.", "The remaining notes are on the crystal's structure and ground state.", "The gap in r²SCAN is typically 20 to 30% too narrow, by our tests."], "structure": {"cell": {"a": 9.178, "c": 9.624}, "sites": [["Cs", "4d", 0, 0.5, 0.25], ["Cs", "4f", 0.165, 0.165, 0], ["K", "8j", 0.3754, 0.3754, 0.2168], ["Te", "4g", 0.3098, 0.6902, 0], ["O", "4g", 0.1655, 0.8345, 0], ["O", "8i", 0.2314, 0.4992, 0], ["O", "8j", 0.1778, 0.1778, 0.3001]], "relaxed_in": "r²SCAN", "starting_structure": "a measured one from the Crystallography Open Database"}, "values": {"r²SCAN_gap_without_the_coupling_eV": 2.87, "r²SCAN_gap_with_the_coupling_eV": 2.87, "valence_top_at": "Z", "conduction_bottom_at": "Γ", "valence_spin_splitting_meV": 0, "valence_spin_splitting_coefficient_α_eV_Å": 0, "conduction_spin_splitting_meV": 0, "conduction_spin_splitting_coefficient_α_eV_Å": 0}, "ground_state": {"method": "r²SCAN", "program": "dft", "energy_above_hull_meV_per_atom": 0, "magnetic_order": "none"}, "notes_on_the_results": {"notes": ["Without the coupling, neither edge is a threefold level that lies clear of the other bands, so no split-off energy is given."]}, "run_times": {"this_property": ["r²SCAN+SOC single point with band energies (40 atoms, 3×3×3 k-mesh, with a search for the band edges over many further k-points): 41 s on 16 vCPUs (AMD EPYC)."]}}